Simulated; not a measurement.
{"formula": "V4N3", "space_group": "I4/mmm", "property": "band gap", "method": {"name": "HSE06, without phonons or spin–orbit coupling", "program": "dft", "known_error": "In our tests HSE06 left no gap in two magnets that are measured to have one of about 1 eV or more."}, "notes": ["The calculation keeps the crystal's symmetry, so it could miss a gap that needs orbitals or charges to order, or atoms to pair.", "The remaining notes are on the crystal's structure and ground state.", "r²SCAN can give a metal moments that are too large, or that the real one lacks, and can choose the wrong order."], "caution": "The crystal's structure or ground state is in some doubt; see the notes after the results.", "values": {"band_gap_eV": 0.0, "sizes_of_the_largest_moments_within_atomic_spheres_μB": {"V": 1.21}}, "structure": {"cell": {"a": 4.077, "c": 7.975}, "sites": [["V", "4c", 0, 0.5, 0], ["V", "4e", 0, 0, 0.2549], ["N", "2a", 0, 0, 0], ["N", "4d", 0, 0.5, 0.25]], "relaxed_in": "r²SCAN", "starting_structure": "a calculated one from the Materials Project"}, "ground_state": {"method": "r²SCAN", "program": "dft", "energy_above_hull_meV_per_atom": 93, "band_gap_eV": 0.0, "magnetic_order": "antiferromagnetic"}, "notes_on_the_results": {"notes": ["The remaining notes are on the crystal's structure and ground state.", "Learned potentials relaxed some other structures of this formula and put them higher, and DFT didn't calculate them, so one may still be lower."]}, "run_times": {"this_property": ["HSE06 single point with band energies (14 atoms, 180 k-points, bands at 10 k-points, spin-polarised): 20 min on 16 vCPUs (AMD EPYC).", "PBEsol+U single point, 3 runs (14 atoms, 3×3×3 k-mesh, spin-polarised): 15 to 74 s each on 4 vCPUs (AMD EPYC), summing to 2.3 min.", "PBEsol+U search for the lowest filling of the orbitals (14 atoms, 3×3×3 k-mesh, spin-polarised, light settings): 3.3 min on 4 vCPUs (AMD EPYC).", "PBEsol+U single point, 3 runs (14 atoms, 3×3×3 k-mesh, spin-polarised): 9 to 29 s each on 4 vCPUs (AMD EPYC), summing to 61 s.", "HSE06 single point, with its SCF unconverged, 2 runs (14 atoms, 180 k-points, spin-polarised): 2.8 to 3.2 min each on 16 vCPUs (AMD EPYC).", "Together these used 7.3 vCPU-hours."]}}